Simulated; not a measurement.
{"formula": "CsRbSrI4", "space_group": "I4mm", "property": "refractive index and optical absorption", "method": {"name": "r²SCAN+rVV10 by independent particles, moved to HSE06's gap, without excitons, local fields, phonons or spin–orbit coupling", "program": "dft", "known_error": "In our tests on 54 crystals with direct gaps over 1.2 eV, it missed the refractive index measured below the gap by 3% on average, while Abbe numbers were about a quarter too high, and absorption near the edge was often only half the measured."}, "notes": ["If p, d or f levels of I form a band edge, spin–orbit coupling mixes them, which can shrink the spread between polarisations.", "The onsets rest on HSE06's gap, which is too narrow in such halides, and leave out excitons, which lower a real edge and so take back part of that error. In our tests on five, that gap lay from 1.5 eV under the measured edge of absorption to 0.3 above it.", "The remaining notes are on the crystal's structure and ground state.", "The gap of a halide in r²SCAN+rVV10 is typically 25 to 35% too narrow, by our tests.", "With spin–orbit coupling a gap in r²SCAN+rVV10 is usually too narrow, so it needn't be nearer the real one than the gap without."], "caution": "Some of these results are doubtful; see the notes after them.", "structure": {"cell": {"a": 6.289, "c": 18.83}, "sites": [["Cs", "2a", 0, 0, 0], ["Rb", "2a", 0, 0, 0.2723], ["Sr", "2a", 0, 0, 0.6343], ["I", "2a", 0, 0, 0.4633], ["I", "2a", 0, 0, 0.8049], ["I", "4b", 0, 0.5, 0.1395]], "relaxed_in": "r²SCAN+rVV10", "starting_structure": "a calculated one from the Alexandria database"}, "values": {"refractive_index_at_long_wavelengths": 1.74, "electronic_permittivity": 3.02, "refractive_index_at_589_nm": 1.78, "refractive_index_at_589_nm_by_polarisation": {"across c": 1.78, "along c": 1.79}, "birefringence_at_long_wavelengths": 0.01, "birefringence_at_589_nm": 0.011, "abbe_number": 24, "onset_of_direct_absorption_at_1_per_μm_eV": 4.75, "onset_above_band_gap_eV": 0.18, "onset_of_direct_absorption_at_10_per_μm_eV": 5.43, "direct_absorption_at_589_nm_per_μm": 0, "efficiency_of_an_ideal_solar_cell_0.5_μm_thick_by_direct_absorption_percent": 0.0}, "ground_state": {"method": "r²SCAN+rVV10", "program": "dft", "energy_above_hull_meV_per_atom": 72, "magnetic_order": "none"}, "notes_on_the_results": {"notes": ["Every transition is moved up by 0.45 eV, which makes the least direct gap 4.71 eV, as in HSE06. The band gap in HSE06 is 4.57 eV, and without phonons nothing is absorbed between the two.", "The transition across r²SCAN+rVV10's least direct gap, at Γ, is allowed: its Kane energy 2|p|²/m is 3.21 eV, as a mean over polarisations (4.8 across c and 0.00 along c). That is summed over the 2 transitions within about 0.03 eV of the lowest. Another strong transition lies only 0.09 eV higher, and isn't counted.", "Some polarisation reaches 1 per μm at 4.73 eV, and at 4.82 eV all of them do, a spread of 0.08 eV. By axis, it is first reached at 4.73 eV across c and 4.82 eV along c.", "Up to 12 eV, the mean ε₂, smoothed by 0.1 eV, has peaks of 4.1 at 5.9 eV, 4.1 at 6.8 eV and 5.4 at 8.3 eV.", "Spin–orbit coupling, which is left out, narrows the least direct gap by 0.32 eV, and may move the onsets by as much."]}, "run_times": {"this_property": ["HSE06 single point with band energies (7 atoms, 3×3×3 k-mesh, bands at 5 k-points): 29 s on 16 vCPUs (Intel Xeon).", "r²SCAN+rVV10 single point with independent-particle optics (7 atoms, 75 k-points, 113 bands, k·p interpolation between the k-points): 79 s on 4 vCPUs (Intel Xeon).", "r²SCAN+rVV10 single point with independent-particle optics (7 atoms, 75 k-points, 1 k-point for the optics, 32 empty bands): 57 s on 4 vCPUs (Intel Xeon).", "Together these used 17 vCPU-minutes."]}}